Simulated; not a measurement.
{"material": "amorphous Sc₀.₉La₀.₁O₀.₉₁N₀.₃₉ on GaN", "family": "amorphous insulators on GaN and silicon carbide", "design": {"channel": "GaN", "host": "Sc", "guest": "La", "share": 0.1, "nitrogen": 0.3}, "what": "one cell of amorphous Sc₀.₉La₀.₁O₀.₉₁N₀.₃₉", "formula": "La5Sc41N18O42", "method": "Quenched from the melt with the learned potential PET-MAD, which also gave the vibrations, and relaxed with its cell in r²SCAN (our DFT code). The gap with vibrations is from one snapshot, so its difference from the gap at rest is noisy. A gap is at Γ. It passes over one filled level for every 20 anions, and up to as many empty ones that are spread over fewer than ten atoms. The optical permittivity is from r²SCAN in VASP.", "check_against_measurements": {"summary": "Barriers for holes were compared with 18 photoemission values from three groups, mostly of simple oxides on GaN. A change of insulator within one group's values was 0.63 eV off, against 1.03 eV for predicting no change, but among the metal oxides alone it was hardly better than predicting no change. Barriers for electrons failed the same check (1.6 eV off, no better than no change), and oxynitrides, the interface's own dipole and the other properties are unchecked.", "properties": {"barrier for holes": {"bar": "missed, with an error in a change of 0.63 eV, where 0.5 was allowed and predicting no change gives 1.03", "least_change_taken_as_resolved": "0.65 eV"}}, "failed": {"barrier for electrons": "an error in a change of 1.63 eV, against a bar of 0.50 and 1.60 for predicting no change"}}, "known_limit": "Against 12 measured cases on GaN and SiC, ten of this method's conduction edges were within about 0.8 eV, as often high as low. MgO's was about 3 eV too low, and that of an oxide of Al and Ti 1.5 eV too high. So a change in the barrier for electrons between insulators was no better than predicting none.", "caveats": ["By our own rule, a cell is partly crystallised if its cations' strongest Bragg peak is over half a perfect crystal's. Glassy ones have 0.15 to 0.4 of it, and some lie between.", "The hybrid's gaps of these glasses can miss those of real films by about 2 eV either way. Silica's is 9.9 eV against a measured 8.9 (Afanas'ev and Stesmans, 2000), and MgO's barriers on GaN are 2.3 eV for holes and 0.1 for electrons, against a measured 1.2 and 2.8 (Supardan and colleagues, 2019)."], "quench_ps": 13.8, "partly_crystallised": false, "gap_ev": {"r2scan": 2.769, "hse06": 3.649, "dielectric_dependent_pbe0": 3.945, "dielectric_dependent_pbe0_with_vibrations": 3.694}, "cations": {"La": {"anions_around": 6.4, "median_bond_angstrom": 2.509}, "Sc": {"anions_around": 5.537, "median_bond_angstrom": 2.137}}, "largest_force_left_ev_angstrom": 0.046, "structure_from_learned_potential": {"lattice_angstrom": [[11.216, 0.0, 0.0], [0.0, 11.216, 0.0], [0.0, 0.0, 11.216]], "sites_fractional": [["La", 0.2555, 0.2638, 0.4094], ["O", 0.0511, 0.8649, 0.0146], ["O", 0.9379, 0.3455, 0.1722], ["Sc", 0.8684, 0.888, 0.4236], ["Sc", 0.7246, 0.6474, 0.9647], ["O", 0.5192, 0.942, 0.2822], ["N", 0.5799, 0.9389, 0.6131], ["Sc", 0.3498, 0.3563, 0.694], ["O", 0.4302, 0.6622, 0.1359], ["O", 0.4009, 0.3818, 0.5221], ["O", 0.3045, 0.8858, 0.156], ["O", 0.1717, 0.4625, 0.434], ["O", 0.6777, 0.2887, 0.2605], ["N", 0.0748, 0.099, 0.8119], ["Sc", 0.5087, 0.3328, 0.1616], ["La", 0.8892, 0.2336, 0.349], ["Sc", 0.3769, 0.0457, 0.2014], ["O", 0.4655, 0.6203, 0.603], ["Sc", 0.766, 0.4098, 0.1329], ["Sc", 0.622, 0.2835, 0.7914], ["O", 0.8724, 0.3965, 0.4562], ["Sc", 0.4582, 0.9774, 0.7523], ["Sc", 0.6423, 0.0662, 0.9645], ["Sc", 0.1068, 0.5119, 0.5913], ["Sc", 0.9083, 0.4806, 0.8547], ["O", 0.3902, 0.3687, 0.0285], ["O", 0.5041, 0.653, 0.3662], ["Sc", 0.3586, 0.56, 0.456], ["N", 0.817, 0.9942, 0.8786], ["O", 0.228, 0.4797, 0.7277], ["N", 0.6445, 0.2352, 0.6099], ["O", 0.0678, 0.843, 0.4113], ["Sc", 0.4472, 0.0072, 0.471], ["Sc", 0.3074, 0.5201, 0.1741], ["N", 0.5014, 0.1479, 0.108], ["Sc", 0.0902, 0.247, 0.1289], ["O", 0.2713, 0.2723, 0.841], ["N", 0.8375, 0.9076, 0.6087], ["N", 0.1724, 0.4174, 0.1017], ["Sc", 0.5653, 0.3195, 0.4748], ["La", 0.1088, 0.9646, 0.2462], ["O", 0.8585, 0.6858, 0.8338], ["La", 0.4124, 0.7911, 0.9697], ["Sc", 0.6889, 0.8801, 0.2433], ["Sc", 0.6273, 0.1177, 0.2619], ["Sc", 0.5941, 0.6098, 0.2113], ["O", 0.5134, 0.1424, 0.8424], ["Sc", 0.3894, 0.7799, 0.2868], ["N", 0.7068, 0.6972, 0.6319], ["O", 0.9708, 0.4324, 0.684], ["Sc", 0.1377, 0.0197, 0.9657], ["Sc", 0.3797, 0.1886, 0.9691], ["Sc", 0.7896, 0.5647, 0.4494], ["O", 0.192, 0.2499, 0.6134], ["Sc", 0.6132, 0.5504, 0.6946], ["O", 0.7465, 0.4321, 0.7709], ["N", 0.851, 0.5349, 0.0289], ["O", 0.7601, 0.536, 0.2714], ["O", 0.5687, 0.9083, 0.8805], ["O", 0.2662, 0.647, 0.3062], ["N", 0.0465, 0.8215, 0.7319], ["O", 0.3419, 0.039, 0.6199], ["N", 0.2232, 0.6571, 0.5623], ["N", 0.6946, 0.7437, 0.1172], ["N", 0.9899, 0.0968, 0.0654], ["O", 0.8973, 0.8754, 0.2265], ["N", 0.4954, 0.4152, 0.7811], ["O", 0.0174, 0.63, 0.2334], ["O", 0.2848, 0.0446, 0.3573], ["Sc", 0.0351, 0.2626, 0.7155], ["N", 0.7475, 0.7551, 0.3766], ["Sc", 0.0155, 0.5057, 0.1058], ["Sc", 0.1035, 0.6575, 0.3876], ["Sc", 0.2381, 0.1223, 0.7446], ["O", 0.7275, 0.231, 0.9438], ["Sc", 0.9411, 0.9925, 0.7346], ["Sc", 0.3315, 0.6388, 0.7203], ["O", 0.3096, 0.0241, 0.8839], ["O", 0.4902, 0.1713, 0.3826], ["O", 0.0866, 0.1817, 0.299], ["O", 0.4002, 0.4173, 0.2829], ["O", 0.573, 0.6446, 0.8658], ["O", 0.3258, 0.5934, 0.9173], ["O", 0.3938, 0.8378, 0.4602], ["Sc", 0.8059, 0.3475, 0.6148], ["Sc", 0.8808, 0.9499, 0.0541], ["O", 0.2389, 0.1268, 0.0933], ["N", 0.891, 0.1768, 0.646], ["Sc", 0.7309, 0.0704, 0.5721], ["N", 0.6018, 0.4746, 0.0849], ["Sc", 0.6935, 0.8549, 0.7371], ["O", 0.9968, 0.3254, 0.8952], ["Sc", 0.8969, 0.732, 0.6498], ["Sc", 0.5775, 0.7561, 0.5103], ["Sc", 0.8483, 0.6911, 0.2164], ["La", 0.2043, 0.8597, 0.5861], ["N", 0.7616, 0.0446, 0.3856], ["O", 0.3531, 0.8114, 0.7615], ["O", 0.9625, 0.6261, 0.5132], ["O", 0.7182, 0.0183, 0.1242], ["Sc", 0.4846, 0.4997, 0.9412], ["Sc", 0.2093, 0.4433, 0.9196], ["O", 0.0695, 0.5648, 0.921], ["Sc", 0.8978, 0.1738, 0.9226], ["Sc", 0.0261, 0.7397, 0.8878], ["O", 0.6629, 0.4672, 0.5298]]}, "structure_after_r2scan": {"lattice_angstrom": [[11.372, -0.134, 0.032], [-0.134, 11.179, -0.278], [0.032, -0.278, 11.101]], "sites_fractional": [["La", 0.2572, 0.2558, 0.4098], ["O", 0.0491, 0.8701, 0.0165], ["O", 0.9368, 0.3401, 0.1619], ["Sc", 0.8692, 0.8869, 0.4224], ["Sc", 0.7244, 0.6377, 0.9613], ["O", 0.5191, 0.9368, 0.2773], ["N", 0.5778, 0.9429, 0.6153], ["Sc", 0.3514, 0.3579, 0.693], ["O", 0.4364, 0.6516, 0.1346], ["O", 0.4037, 0.3805, 0.5224], ["O", 0.3091, 0.8765, 0.1518], ["O", 0.1739, 0.4572, 0.4307], ["O", 0.6705, 0.2894, 0.2668], ["N", 0.0724, 0.1068, 0.8103], ["Sc", 0.5122, 0.3334, 0.1672], ["La", 0.8857, 0.2271, 0.335], ["Sc", 0.3781, 0.0398, 0.203], ["O", 0.4657, 0.6192, 0.604], ["Sc", 0.7651, 0.4, 0.1165], ["Sc", 0.6244, 0.2888, 0.7939], ["O", 0.8703, 0.3901, 0.4515], ["Sc", 0.4533, 0.9807, 0.7594], ["Sc", 0.6411, 0.076, 0.9706], ["Sc", 0.1071, 0.5112, 0.5875], ["Sc", 0.9114, 0.4861, 0.8517], ["O", 0.3925, 0.3688, 0.0399], ["O", 0.5031, 0.6521, 0.3666], ["Sc", 0.3594, 0.5549, 0.4517], ["N", 0.8127, 0.0024, 0.8772], ["O", 0.2275, 0.4788, 0.7222], ["N", 0.6458, 0.2382, 0.6078], ["O", 0.0703, 0.8403, 0.4105], ["Sc", 0.4517, 0.0051, 0.4782], ["Sc", 0.3106, 0.5104, 0.1719], ["N", 0.5014, 0.1455, 0.109], ["Sc", 0.0958, 0.2452, 0.1328], ["O", 0.277, 0.278, 0.8423], ["N", 0.8347, 0.9084, 0.607], ["N", 0.1713, 0.4157, 0.0966], ["Sc", 0.5667, 0.3195, 0.4732], ["La", 0.1119, 0.9549, 0.2421], ["O", 0.8662, 0.6798, 0.8363], ["La", 0.4248, 0.7853, 0.9745], ["Sc", 0.6916, 0.8812, 0.2455], ["Sc", 0.6218, 0.1157, 0.2644], ["Sc", 0.6001, 0.6098, 0.2133], ["O", 0.5176, 0.1475, 0.8484], ["Sc", 0.3909, 0.7748, 0.2866], ["N", 0.7014, 0.7047, 0.6437], ["O", 0.9714, 0.4324, 0.6806], ["Sc", 0.1344, 0.0221, 0.9597], ["Sc", 0.3779, 0.1901, 0.972], ["Sc", 0.7941, 0.5579, 0.4412], ["O", 0.1907, 0.2467, 0.6109], ["Sc", 0.6112, 0.5521, 0.6951], ["O", 0.7463, 0.4393, 0.7739], ["N", 0.8527, 0.5367, 0.0327], ["O", 0.7608, 0.5323, 0.2655], ["O", 0.5667, 0.9164, 0.8838], ["O", 0.2661, 0.643, 0.306], ["N", 0.0406, 0.8281, 0.7332], ["O", 0.3446, 0.0413, 0.6227], ["N", 0.2247, 0.6566, 0.5647], ["N", 0.6964, 0.741, 0.1133], ["N", 0.9896, 0.1008, 0.0618], ["O", 0.8964, 0.8776, 0.224], ["N", 0.4981, 0.4128, 0.7814], ["O", 0.0139, 0.6295, 0.234], ["O", 0.2802, 0.0389, 0.3548], ["Sc", 0.0328, 0.2639, 0.7117], ["N", 0.7473, 0.7524, 0.3741], ["Sc", 0.015, 0.5004, 0.1036], ["Sc", 0.1028, 0.6556, 0.3857], ["Sc", 0.2351, 0.1287, 0.7427], ["O", 0.7337, 0.245, 0.9602], ["Sc", 0.9385, 0.9964, 0.7332], ["Sc", 0.3313, 0.6395, 0.7202], ["O", 0.3045, 0.0341, 0.878], ["O", 0.4852, 0.1662, 0.3835], ["O", 0.0842, 0.1804, 0.301], ["O", 0.4009, 0.418, 0.2881], ["O", 0.569, 0.6437, 0.8722], ["O", 0.3252, 0.5902, 0.9166], ["O", 0.3944, 0.837, 0.4619], ["Sc", 0.807, 0.3488, 0.614], ["Sc", 0.8772, 0.9549, 0.052], ["O", 0.2395, 0.1238, 0.0969], ["N", 0.8855, 0.1784, 0.6486], ["Sc", 0.7306, 0.0721, 0.5719], ["N", 0.6057, 0.4712, 0.0802], ["Sc", 0.6914, 0.8693, 0.7435], ["O", 0.9994, 0.3339, 0.8919], ["Sc", 0.891, 0.7335, 0.6522], ["Sc", 0.5772, 0.7545, 0.5155], ["Sc", 0.8482, 0.6876, 0.208], ["La", 0.2039, 0.8589, 0.5917], ["N", 0.7569, 0.0409, 0.3848], ["O", 0.3516, 0.8132, 0.7683], ["O", 0.9626, 0.6252, 0.5139], ["O", 0.7185, 0.0204, 0.1263], ["Sc", 0.481, 0.4989, 0.9464], ["Sc", 0.2015, 0.447, 0.9131], ["O", 0.0707, 0.5698, 0.9215], ["Sc", 0.8998, 0.1831, 0.9273], ["Sc", 0.029, 0.7417, 0.8867], ["O", 0.6658, 0.47, 0.5278]]}, "run_times": ["r²SCAN and HSE06 on the channel's crystal in our DFT code (4 atoms): 11 s on 16 vCPUs (Intel Xeon).", "melt, quench and vibrations of the glass with PET-MAD, 6 runs (106 atoms): 1,883 to 1,983 s each on 4 vCPUs (AMD EPYC).", "r²SCAN relaxation of the glass in our DFT code, 6 runs (106 atoms): 200 to 492 s each on 16 vCPUs (AMD EPYC, Intel Xeon).", "levels of the glass in our DFT code, once with HSE06 and twice with dielectric-dependent PBE0, 6 runs (106 atoms): 253 to 581 s each on 16 vCPUs (AMD EPYC, Intel Xeon).", "melt and quench of the insulator on the channel with PET-MAD, 10 runs (291 atoms): 718 to 1,603 s each on 16 vCPUs (AMD EPYC, Intel Xeon).", "r²SCAN relaxation of the stack in our DFT code, 10 runs (381 atoms): 400 to 1,155 s each on 16 vCPUs (AMD EPYC, Intel Xeon)."]}